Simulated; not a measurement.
{"formula": "BaGdCuSe2S", "space_group": "Cmcm", "property": "electric field gradients and quadrupole couplings", "method": {"name": "r²SCAN+rVV10", "program": "dft", "known_error": "In our tests on 74 crystals, none a known magnet or with a U, 83 quadrupole couplings lay typically 10% from the measured ones, but small ones can be far off, and in four salts with nearly degenerate d orbitals Fe's Mössbauer splittings were mostly 1.6 to 3 times too large."}, "notes": ["The gradients are for atoms at rest. Vzz is the tensor's principal value of largest size. A coupling is the size of eQVzz/h, for the isotope's tabulated quadrupole moment Q (Stone, IAEA, INDC(NDS)-0833, 2021).", "Spin–orbit coupling is left out, which can move the gradients at and beside Gd. In our tests it moved some heavy elements' by next to nothing, and Bi's in Bi₂Se₃ by over half.", "The gradient at Gd is less sure than the known error says: in our tests on three metals, Gd's was 0.4 to 1.6 times the measured one.", "The gradients are those of the magnetic state, whose order, uneven filling of the orbitals or slight distortion can give a site a gradient or an asymmetry that the structure's symmetry forbids. Where it makes a site's atoms differ, the largest is given. An NQR line leaves out the hyperfine field of that order, which would split it.", "The remaining notes are on the crystal's structure and ground state.", "The gap in r²SCAN+rVV10 is typically 20 to 30% too narrow, by our tests.", "r²SCAN+rVV10 can choose the wrong magnetic order, or give one to a crystal that really has none."], "structure": {"cell": {"a": 4.114, "b": 13.791, "c": 10.41}, "sites": [["Ba", "4c", 0, 0.2643, 0.25], ["Gd", "4a", 0, 0, 0], ["Cu", "4c", 0, 0.53, 0.25], ["Se", "8f", 0, 0.3616, 0.5627], ["S", "4c", 0, 0.9385, 0.25]], "relaxed_in": "r²SCAN+rVV10", "starting_structure": "a calculated one from the Open Quantum Materials Database"}, "values": {"sites": {"Ba": {"Vzz_1e21_V_per_m2": -1.42, "asymmetry": 0.13, "isotope": "137Ba", "quadrupole_coupling_size_MHz": 8.11, "highest_NQR_line_MHz": 4.06}, "Gd": {"Vzz_1e21_V_per_m2": -3.66, "asymmetry": 0.63, "isotope": "155Gd", "quadrupole_coupling_size_MHz": 112, "highest_NQR_line_MHz": 59.8}, "Cu": {"Vzz_1e21_V_per_m2": -0.53, "asymmetry": 0.5, "Vzz_axis": "along c", "isotope": "63Cu", "quadrupole_coupling_size_MHz": 2.84, "highest_NQR_line_MHz": 1.48}, "Se": {"Vzz_1e21_V_per_m2": 9.61, "asymmetry": 0.15}, "S": {"Vzz_1e21_V_per_m2": 5.33, "asymmetry": 0.74, "isotope": "33S", "quadrupole_coupling_size_MHz": 8.94, "highest_NQR_line_MHz": 4.86}}}, "ground_state": {"method": "r²SCAN+rVV10", "program": "dft", "energy_above_hull_meV_per_atom": 0, "magnetic_order": "antiferromagnetic"}, "notes_on_the_results": {"notes": ["By Löwdin's projections, Cu's d orbitals hold 9.79 electrons, and dxy + dx²−y² − (dxz + dyz)/2 − dz² is +0.01, with z along the axis of Vzz. These counts move charge from anions to cations, so they compare only between sites with like neighbours, and to about 0.03 electron. A positive imbalance makes Vzz more positive, but uneven p orbitals, which aren't counted, often outweigh it."]}, "run_times": {"this_property": ["r²SCAN+rVV10 single point with electric field gradients (24 atoms, 72 k-points, spin-polarised): 1.9 min on 16 vCPUs (Intel Xeon).", "r²SCAN+rVV10 single point (24 atoms, 72 k-points, spin-polarised): 57 s on 16 vCPUs (AMD EPYC).", "Together these used 46 vCPU-minutes."]}}